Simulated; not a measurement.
{"formula": "Rh3Pt4Zn2", "space_group": "C2/m", "property": "relaxed structure and formation energy", "method": {"name": "r²SCAN", "program": "dft", "known_error": "On alloys and other crystals with few anions or none in our tests, it missed measured formation enthalpies by 0.05 eV per atom and volumes by 1.5% on average. Its competing phases and elements may have used any of our builds. Put on one zero, their energies agreed within 0.13 meV per atom in nine of ten, but about one magnetic run in fifty ended in another state."}, "notes": ["A learned potential took the relaxation's first steps, and DFT finished it. No distortion of lower symmetry was looked for, except any that an order of spins or orbitals brings, so the crystal may be unstable against one.", "The values with spin–orbit coupling rest on a further run, with no atom moved and the spins started along c. All the others leave it out.", "The hull is built from a list of measured and predicted phases of these elements, in the same method. Most of those were relaxed by a learned potential and then loosely by DFT, which in a few left the potential's cell as it was.", "In our tests the cohesive energies of 22 transition metals missed by 0.4 eV per atom on average, and a compound carries its elements' errors in proportion.", "The states at the Fermi level are averaged over about 0.1 eV.", "A label such as Rh1 counts that element's sites, in the structure's order.", "The formation energy is relative to fcc Rh, fcc Pt and hcp Zn.", "Our list of phases has no other structure of this formula, so none was compared."], "caution": "Some of these results are doubtful; see the notes after them.", "structure": {"cell": {"a": 8.579, "b": 3.864, "c": 8.19, "beta": 108.04}, "sites": [["Rh", "2a", 0, 0, 0], ["Rh", "4i", 0.3353, 0, 0.451], ["Pt", "4i", 0.0003, 0, 0.3306], ["Pt", "4i", 0.3336, 0, 0.1105], ["Zn", "4i", 0.3318, 0, 0.7769]], "relaxed_in": "r²SCAN", "before_relaxation": {"source": "a calculated one from the Alexandria database", "space_group": "C2/m", "cell": {"a": 8.676, "b": 3.906, "c": 8.254, "beta": 108.13}, "sites": [["Rh", "2a", 0, 0, 0], ["Rh", "4i", 0.3348, 0, 0.4504], ["Pt", "4i", 0.0002, 0, 0.3312], ["Pt", "4i", 0.3334, 0, 0.1108], ["Zn", "4i", 0.3322, 0, 0.7773]]}}, "values": {"formation_energy_eV_per_atom": -0.256, "energy_above_hull_meV_per_atom": 50, "cohesive_energy_eV_per_atom": 4.92, "band_gap_eV": 0.0, "states_at_fermi_level_per_eV_per_atom": 0.99, "unenhanced_sommerfeld_coefficient_mJ_per_K2_per_mol_of_atoms": 2.34, "density_g_per_cm3": 15.69, "volume_Å3_per_atom": 14.34, "magnetic_order": "ferromagnetic", "kind_of_order_is_decided_in_this_method": false, "net_moment_μB_per_formula_unit": 0.57, "formation_energy_with_spin_orbit_eV_per_atom": -0.249, "band_gap_with_spin_orbit_eV": 0.0, "dimensions_of_bonding": 3, "is_polar": false, "nearest_neighbours_Å": {"Rh–Zn": 2.68, "Rh–Pt": 2.71}, "neighbours": {"Rh1": "8 Pt (2 at 2.71 and 6 at 2.72 Å) and 4 Zn at 2.74 Å [cuboctahedron]", "Rh2": "3 Zn (1 at 2.68 and 2 at 2.76 Å), 3 Rh at 2.69 Å and 6 Pt at 2.71 to 2.78 Å [cuboctahedron]", "Pt1": "6 Rh (3 at 2.71, 1 at 2.73 and 2 at 2.75 Å), 3 Zn at 2.71 Å and 3 Pt (2 at 2.73 and 1 at 2.78 Å) [cuboctahedron]", "Pt2": "4 Rh (3 at 2.72 and 1 at 2.78 Å), 4 Zn (2 at 2.72 and 2 at 2.73 Å) and 4 Pt at 2.73 Å [cuboctahedron]", "Zn": "5 Rh (1 at 2.68, 2 at 2.74 and 2 at 2.76 Å) and 7 Pt (3 at 2.71, 2 at 2.72 and 2 at 2.73 Å) [cuboctahedron]"}, "shortest_distances_of_other_pairs_Å": {"Zn–Zn": 3.86}, "lowest_mixture_of_other_formulas": [{"formula": "RhPt2Zn", "space_group": "Cmmm", "share_of_atoms": 0.889, "formation_energy_eV_per_atom": -0.345, "structure_is_from": "Alexandria"}, {"formula": "Rh", "share_of_atoms": 0.111}], "energy_above_that_mixture_meV_per_atom": 50}, "notes_on_the_results": {"notes": ["The magnetic order is undecided, since the lowest states are too close to rank with confidence. DFT often gives a metal weak moments that the real one lacks, so this one's may not be real.", "Its states at the Fermi level have no value with spin–orbit coupling, since the ground state and the further runs with it and without it don't all have the same net moment, which may or may not be the coupling's doing.", "The moments vanish in a run with spin–orbit coupling, so the magnetic order that is given may exist only without it."]}, "run_times": {"relaxation_and_ground_state": ["The learned potential PET-MAD, first guess at the structure, which DFT may not use (9 atoms): 17 s on 4 vCPUs (AMD EPYC).", "r²SCAN single point, 9 runs (9 atoms): from 12 s (240 k-points, light settings) to 47 s (240 k-points, spin-polarised, light settings) on 4 vCPUs (Intel Xeon), summing to 4.4 min.", "r²SCAN single point, 6 runs: from 10 s (9 atoms, 300 k-points, spin-polarised, light settings) to 47 s (9 atoms, 675 k-points, spin-polarised) on 16 vCPUs, summing to 2.4 min.", "r²SCAN relaxation, 2 runs (9 atoms, 300 k-points, spin-polarised, 6 steps): 25 to 62 s each on 16 vCPUs.", "r²SCAN single point with band energies (9 atoms, 675 k-points, bands at 467 k-points, spin-polarised): 61 s on 16 vCPUs (Intel Xeon).", "r²SCAN single point with density of states (9 atoms, 144 k-points, 1,152-point k-mesh for the density of states, spin-polarised): 14 s on 16 vCPUs (AMD EPYC).", "r²SCAN+SOC single point with density of states, 2 runs (9 atoms, 144 k-points, 1,152-point k-mesh for the density of states): 69 to 71 s each on 16 vCPUs (Intel Xeon).", "r²SCAN+SOC single point with density of states (9 atoms, 144 k-points, 1,152-point k-mesh for the density of states): 8.6 min on 32 vCPUs (Intel Xeon).", "Together these used 6.9 vCPU-hours."]}}